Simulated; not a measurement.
{"formula": "Pd3CuZn", "space_group": "Cmcm", "property": "Bader charges", "method": {"name": "r²SCAN, with Bader's analysis of the density", "program": "our DFT code", "known_error": "In our tests on over 100 crystals, our DFT code's and VASP's mean charges of an element differed by 0.01 e in the median, and by about 0.3 e at most, in perchlorates, where our DFT code's match a calculation with all the electrons."}, "notes": ["Sites are numbered by element in the order of the structure's list, and are given only where an element's atoms differ by 0.05 e or more.", "A Bader charge is not an oxidation state: in a salt it's usually smaller, and in an alloy it also counts how the atoms share the space.", "Our own script averages the atoms' charges, and gives any maximum of the density on a bond between two like atoms of a non-metal or metalloid to those atoms.", "Electrons between the atoms, as in an electride, count as an atom's unless the density has a maximum there."], "values": {"mean_charges_e": {"Pd": -0.26, "Cu": 0.24, "Zn": 0.53}, "charges_of_unlike_sites_e": {"Pd1": -0.21, "Pd2": -0.35, "Pd3": -0.21}, "mean_basin_volumes_Å3": {"Pd": 15.8, "Cu": 10.9, "Zn": 10.7}}, "structure": {"cell": {"a": 4.109, "b": 16.375, "c": 4.113}, "sites": [["Pd", "4c", 0, 0.0579, 0.25], ["Pd", "4c", 0, 0.2499, 0.25], ["Pd", "4c", 0, 0.4423, 0.25], ["Cu", "4c", 0, 0.6522, 0.25], ["Zn", "4c", 0, 0.8476, 0.25]], "relaxed_in": "r²SCAN", "starting_structure": "a calculated one from the Alexandria database"}, "ground_state": {"method": "r²SCAN", "program": "our DFT code", "energy_above_hull_meV_per_atom": 5, "magnetic_order": "none"}, "run_times": {"this_property": ["Our DFT code, r²SCAN single point with Bader charges (10 atoms, 630 k-points): 45 s on 4 vCPUs (AMD EPYC)."]}}